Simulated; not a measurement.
{"formula": "TbPO4", "space_group": "I4_1/amd", "property": "how the gap and the moments change with volume and pressure", "method": {"name": "a calculation under pressure, starting from the crystal as relaxed in optB86b-vdW", "program": "VASP 6.6.1", "run_in": "optB86b-vdW", "as_run": ["VASP calculated the response to pressure, in optB86b-vdW."], "in_general": "The crystal is held at 2% less and more volume, or 1% if its gap is narrow, with its shape and atoms relaxed, in the ground state's own method and magnetic order. The gap is that method's own, and not a hybrid's. No slope counts where the two sides differ widely, as when another band edge or spin state takes over. Our DFT code or VASP gives each cell's forces, stress, moments and levels. Our DFT code relaxes the atoms, and our own scripts do so for VASP, whose stress they correct for its cutoff. They also choose the cells and take differences.", "caveats": ["Our PAW files hold the 4f electrons of Tb in the core, as those of a trivalent ion, so its 4f moments and levels are left out unless a method treats that shell by name."]}, "values": {"gap's_slope_with_the_logarithm_of_the_volume_in_eV": -7.51, "gap's_slope_with_pressure_in_meV_per_GPa": 51.6, "least_direct_gap's_slope_with_the_logarithm_of_the_volume_in_eV": -7.51, "growth_of_the_moments_for_1%_more_volume_in_%": null, "bulk_modulus_under_hydrostatic_pressure_in_GPa": 146}, "structure": {"origin_choice": 2, "cell": {"a": 6.931, "c": 6.066}, "sites": [["Tb", "4a", 0, 0.75, 0.125], ["P", "4b", 0, 0.25, 0.375], ["O", "16h", 0, 0.0748, 0.2155]], "relaxed_in": "optB86b-vdW", "starting_structure": "a measured one from the Crystallography Open Database"}, "notes_on_the_results": {"notes": ["VASP calculated the response to pressure, in optB86b-vdW.", "Under pressure: with 2% less and more volume (steps of 0.02 in ln V), and the shape and atoms relaxed, the pressure changes by +3.09 and −2.74 GPa, which is a bulk modulus of 146 GPa. Each 1% of volume changes a by 0.41% and c by 0.17%.", "The optB86b-vdW gap changes by +151 meV when squeezed and by −149 meV when stretched, so dE/d ln V is −7.51 eV and dE/dP is 51.6 meV per GPa.", "The gap stays direct, so the least direct gap has the same slope."]}, "run_times": {"this_calculation": ["The learned potential PET-OMat, finite-difference Hessian to precondition DFT's relaxation, 5 runs (12 atoms): 7 to 9 s each on 4 vCPUs (Intel Xeon), summing to 40 s.", "VASP, optB86b-vdW relaxation in a fixed cell, 5 runs (12 atoms, 256 k-points): from 69 s (1 step) to 3.3 min (2 steps) on 16 vCPUs, summing to 10 min.", "VASP, optB86b-vdW single point with band energies, 3 runs (12 atoms, 4×4×4 k-mesh, bands at 38 k-points): 36 to 59 s each on 16 vCPUs, summing to 2.4 min.", "Together these used 3.5 vCPU-hours."]}}